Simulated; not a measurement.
{"formula": "V3GaC", "space_group": "Cmcm", "property": "Bader charges", "method": {"name": "r²SCAN, with Bader's analysis of the density", "program": "our DFT code", "known_error": "In our tests on over 100 crystals, our DFT code's and VASP's mean charges of an element differed by 0.01 e in the median, and by about 0.3 e at most, in perchlorates, where our DFT code's match a calculation with all the electrons."}, "notes": ["Sites are numbered by element in the order of the structure's list, and are given only where an element's atoms differ by 0.05 e or more.", "A Bader charge is not an oxidation state: in a salt it's usually smaller, and in an alloy it also counts how the atoms share the space.", "Our own script averages the atoms' charges, and gives any maximum of the density on a bond between two like atoms of a non-metal or metalloid to those atoms.", "Electrons between the atoms, as in an electride, count as an atom's unless the density has a maximum there."], "values": {"mean_charges_e": {"V": 1.0, "Ga": -1.11, "C": -1.9}, "charges_of_unlike_sites_e": {"V1": 0.96, "V2": 1.03}, "mean_basin_volumes_Å3": {"V": 10.5, "Ga": 17.7, "C": 10.8}}, "structure": {"cell": {"a": 2.971, "b": 10.171, "c": 7.938}, "sites": [["V", "4c", 0, 0.0395, 0.25], ["V", "8f", 0, 0.3719, 0.041], ["Ga", "4c", 0, 0.7456, 0.25], ["C", "4a", 0, 0, 0]], "relaxed_in": "r²SCAN", "starting_structure": "a calculated one from the Alexandria database"}, "ground_state": {"method": "r²SCAN", "program": "our DFT code", "energy_above_hull_meV_per_atom": 15, "magnetic_order": "none"}, "run_times": {"this_property": ["Our DFT code, r²SCAN single point with Bader charges (10 atoms, 800 k-points): 21 s on 4 vCPUs (AMD EPYC)."]}}